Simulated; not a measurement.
{"formula": "Ce3YN4", "space_group": "Cmmm", "property": "plasma frequency and Fermi velocity", "method": {"name": "r²SCAN", "program": "The DFT code and BoltzTraP2 26.3.1", "known_error": "In our tests on 28 metals, its plasma frequencies missed the measured ones by 13% in the median and were mostly too high, most of all in the magnets Fe and FeSn, at 1.7 and 2.6 times the measured."}, "notes": ["BoltzTraP2 interpolated the bands from 686 irreducible k-points. The sums over the Fermi surface are at 300 K, without spin–orbit coupling. The plasma frequency is Drude's, unscreened. All electrons are taken to have one mean free path λ, which isn't calculated. Correlations that make electrons heavier are left out.", "These are the figures of the magnetic order that is given, and can change much with that order.", "Where Ce's 4f states lie at the Fermi level, their correlation can make the real velocity and plasma frequency far lower.", "The remaining notes are on the crystal's structure and ground state.", "r²SCAN leaves the 4f electron of trivalent Ce at the Fermi level, which can make an insulator a metal. A partly filled 4f shell has several states in r²SCAN, and a calculation can end in one that is up to 0.1 eV per atom above the lowest.", "r²SCAN can give a metal moments that are too large, or that the real one lacks, and can choose the wrong order."], "caution": "The crystal's structure or ground state is in some doubt; see the notes after the results.", "structure": {"cell": {"a": 7.127, "b": 10.064, "c": 3.557}, "sites": [["Ce", "2a", 0, 0, 0], ["Ce", "4f", 0.25, 0.25, 0.5], ["Y", "2b", 0.5, 0, 0], ["N", "4h", 0.2537, 0, 0.5], ["N", "4i", 0, 0.2531, 0]], "relaxed_in": "r²SCAN", "starting_structure": "a calculated one from the Alexandria database"}, "values": {"plasma_frequency_eV": 2.89, "rms_fermi_velocity_1e5_m_per_s": 2.39, "resistivity_times_mean_free_path_1e-16_ohm_m2": 20.4, "lowest_plasma_frequency_eV": 2.84, "highest_plasma_frequency_eV": 2.95, "resistivity_times_mean_free_path_along_best_axis_1e-16_ohm_m2": 19.3, "resistivity_times_mean_free_path_along_worst_axis_1e-16_ohm_m2": 21.7, "spin_polarisation_of_current_percent": -56}, "ground_state": {"method": "r²SCAN", "program": "dft", "energy_above_hull_meV_per_atom": 16, "magnetic_order": "ferromagnetic", "kind_of_order_is_decided_in_this_method": false}, "notes_on_the_results": {"notes": ["The plasma frequency is 2.95 eV along b, 2.89 along c and 2.84 along a, with a root mean square of 2.89.", "The resistivity times λ is 19.3 × 10⁻¹⁶ Ω m² along b, 20.4 along c and 21.7 along a, with a harmonic mean of 20.4.", "The mean plasma frequency is 1.35 eV for the majority spin and 2.56 eV for the minority spin, which add in squares. In these sums the two spins have 0.77 and 0.12 states per eV and atom, with root-mean-square velocities of 1.20 and 5.71 × 10⁵ m/s. With one relaxation time, the current's spin polarisation is 56%, in favour of the minority spin.", "The remaining notes are on the crystal's structure and ground state.", "The magnetic order is undecided, since the lowest states are too close to rank with confidence."]}, "run_times": {"this_property": ["r²SCAN single point with band energies, 5 runs (8 atoms, 704 k-points, spin-polarised): from 21 s (bands at 112 k-points) to 36 s (bands at 320 k-points) on 16 vCPUs, summing to 2.2 min.", "BoltzTraP2, band interpolation and Boltzmann transport, 3 runs (8 atoms): from 7 s (9 bands, 112 irreducible k-points) to 10 s (10 bands, 686 irreducible k-points) on 4 vCPUs (AMD EPYC), summing to 25 s.", "Together these used 37 vCPU-minutes."]}}